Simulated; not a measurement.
{"formula": "Cs5Nb2S4Cl9", "space_group": "Immm", "property": "point defect", "of": {"defect": "O on Cl's site", "site": ["Cl", "8l", 0, 0.254, 0.1295]}, "method": {"name": "r²SCAN+rVV10 supercell at one k-point, searched from several starting structures in PBEsol, corrected for its size, and set against HSE06's band edges", "program": "VASP 6.6.1, with our DFT code for the band edges and the permittivity, and pydefect 0.10.1 for the correction", "known_error": "Twenty-four acceptors' levels were 0.26 eV from measured ones on average, and mostly too deep; formation energies were 0.5 eV off for Schottky and Frenkel pairs, nearly all in halides, and a like calculation of neutral oxygen vacancies was 0.8 eV off."}, "notes": ["Cl₂ and O₂ are taken as no richer than at 1000 K and 1 bar, and all else is at 0 K.", "The remaining notes are on the crystal's structure and ground state.", "The gap in r²SCAN+rVV10 is typically 20 to 30% too narrow, by our tests."], "caution": "Some of these results are doubtful; see the notes after them.", "structure": {"cell": {"a": 7.167, "b": 10.336, "c": 16.25}, "sites": [["Cs", "2a", 0, 0, 0], ["Cs", "8l", 0, 0.2798, 0.3369], ["Nb", "4j", 0.5, 0, 0.4106], ["S", "8n", 0.2475, 0.4029, 0], ["Cl", "2b", 0, 0.5, 0.5], ["Cl", "8l", 0, 0.254, 0.1295], ["Cl", "8m", 0.2596, 0, 0.2962]], "relaxed_in": "r²SCAN+rVV10", "starting_structure": "a calculated one from the Materials Project"}, "values": {"host_band_gap_eV": 2.69, "stable_charges": [1, 0, -1], "transition_levels": [{"charges": "+1/0", "above_valence_band_eV": 0.2, "below_conduction_band_eV": 2.49}, {"charges": "0/-1", "above_valence_band_eV": 1.12, "below_conduction_band_eV": 1.57}], "formation_energy_with_fermi_level_at_valence_band_top_eV": {"+1": 1.48, "0": 1.68, "-1": 2.79}, "formation_energy_with_fermi_level_in_mid_gap_eV": 1.45, "growth_for_these_energies": {"favours_the_defect": "most", "chemical_potentials_from_elements_at_0_K_eV": {"O": -2.55, "Cl": -1.41}, "in_equilibrium_with": ["elemental S", "solid CsCl from the Materials Project", "solid NbS₃ from the Materials Project", "solid Nb₂O₅ from the Materials Project"]}, "unpaired_electrons": {"+1": 0, "0": 1, "-1": 0}, "capture_of_a_carrier": {"charge_before": 0, "captures": "electron", "zero_phonon_line_eV": 1.57, "relaxation_energy_eV": 0.61, "mean_phonon_energy_meV": 30, "huang_rhys_factor": 20.0, "classical_barrier_to_nonradiative_capture_eV": 0.38, "emission_peak_if_radiative_eV": 0.96, "emission_width_at_300_K_eV": 0.44}}, "ground_state": {"method": "r²SCAN+rVV10", "program": "our DFT code", "energy_above_hull_meV_per_atom": 0, "magnetic_order": "none"}, "notes_on_the_results": {"notes": ["Charges from +1 to −1 were calculated, in a supercell of 60 atoms whose images lie 10.3 Å apart. There, at one mean-value k-point, away from Γ, VASP relaxed eleven defect structures with PBEsol, and then, with r²SCAN+rVV10, the best at each charge that the defect held. A relaxation stops, often at its first step in the second functional, once it is predicted to gain under 4 meV more in the first or 8 meV in the second, and that gain is counted. One that runs out of steps may have up to 50 meV left. The size correction (after Kumagai and Oba) uses a static permittivity of 5.6 to 6.2 by axis. Of three sites it is on the one that is lowest at a charge of −1, by 0.44 and 2.99 eV in PBEsol. Its other charges were started only there, and on another site its levels may differ.", "Aligned by the mean electrostatic potential, HSE06's valence-band top lies 0.41 eV below r²SCAN+rVV10's, and its conduction-band bottom 0.42 eV above r²SCAN+rVV10's, whose gap is 1.86 eV with the supercell's settings. Unless it is said below, a deep level stays put while those edges move, so its depth changes by that edge's shift.", "At a charge of −1, it has 1 Nb at 1.82 Å and 2 S at 3.10 Å, where Cl had 1 Nb at 2.62 Å and 2 S at 3.15 Å. At a charge of 0, with one unpaired electron and 86% of the atoms' spin on two Nb, it has 1 Nb at 1.80 Å and 2 S at 3.11 Å, where Cl had 1 Nb at 2.62 Å and 2 S at 3.15 Å, and lies 0.3 Å off the site. At a charge of +1, it has 1 Nb at 1.78 Å and 2 S at 3.13 to 3.18 Å, where Cl had 1 Nb at 2.62 Å and 2 S at 3.15 Å, and lies 0.5 Å off the site.", "At a charge of 0 the defect can capture an electron from the conduction-band bottom, which frees 1.57 eV. The atoms then move, by 3.3 amu^½ Å in mass-weighted distance, and give 0.61 eV to phonons, so the emission peaks at 0.96 eV. Of that relaxation, 0.20 eV is the correction for the cell's size, mostly for the ions' polarisation beyond it. The motion and its forces are only those within the cell. By the forces that set off that motion, the phonons' mean energy is 30 meV, and so the Huang–Rhys factor is 20. That makes the band 0.32 eV wide at half its height in the cold, and 0.44 eV at 300 K. The two states' parabolas cross 0.38 eV up, which is the classical barrier to capture without light. Any error in HSE06's gap passes into these energies. Stiff modes rule the phonons' mean energy, so the Huang–Rhys factor is a lower bound. The electron is taken from its band's edge, though by this method it first traps itself in this crystal, by 0.69 eV, which would lower the zero-phonon line by as much. In our tests in GaN, this method's emission peaks were 0.15 to 0.9 eV too low.", "The level (+1/0) lies inside r²SCAN's own valence band, and would leave the gap if it moved with that edge to HSE06's. By this method, the last hole at a charge of +1 is bound hardly more deeply, if at all, than one that traps itself in the perfect crystal, which gains 0.40 eV with its self-interaction avoided. So it may belong or pass to the host, and that charge may not be stable. Only the nearest neighbours are listed, so longer bonds may be left out. HSE06 often makes so wide a gap too narrow, by a few tenths of an eV or, in the widest, by over 2 eV, so levels may lie further from one edge or both than is given, and one just inside the true gap may be missed. The edges' error also passes into the formation energies of charged states, and of those with a shallow or localised carrier."]}, "run_times": {"this_property": ["Our DFT code, r²SCAN single point, 2 runs (20 atoms): 14 s (24 k-points) and 35 s (72 k-points) on 4 vCPUs (AMD EPYC).", "Our DFT code, r²SCAN single point with band energies, 2 runs (20 atoms, 24 k-points): 12 s (bands at 24 k-points) and 25 s (bands at 35 k-points) on 16 vCPUs (AMD EPYC).", "Our DFT code, HSE06 single point (20 atoms, 32 k-points): 1.7 min on 32 vCPUs (Intel Xeon).", "Our DFT code, r²SCAN single point with band energies (20 atoms, 45 k-points, bands at 4 k-points): 16 s on 4 vCPUs (AMD EPYC).", "Our DFT code, r²SCAN DFPT Γ-point phonons, permittivity and Born charges with their ground state (20 atoms, 24 k-points, further k-points of its own for the field's response): 68 s on 16 vCPUs (AMD EPYC).", "pydefect, finite-size charge corrections, 12 runs: 2 to 4 s each on 4 vCPUs (AMD EPYC), summing to 37 s.", "Its runs, timed or not, include those on the perfect crystal, and any on an element, but not those behind its hull of competing phases."]}}